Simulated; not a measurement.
{"formula": "ScAs3O9", "space_group": "Cc", "property": "dielectric response", "method": {"name": "r²SCAN perturbation theory, at 0 K", "program": "dft", "known_error": "In our tests against measurements, in r²SCAN, electronic permittivities under 5, in transition metals' compounds, were typically 10% off (4 crystals), and static ones under 20 were 4% off (85, mostly measured at room temperature)."}, "notes": ["The indices and the reflectance, at normal incidence, hold well below the gap and above the vibrations, and the polarisability is by Clausius and Mossotti's relation. A single permittivity is a mean over directions, and the single index and the reflectance follow from the mean electronic permittivity. The principal indices are listed lowest first, and the birefringence is their spread.", "Tensors have x along a and y in the plane of a and b, and a Born tensor is that of the atom at its site's listed position, with a row for each direction of the field. An element's sites are numbered in the structure's order.", "The listed frequencies are harmonic, at Γ and transverse, with each degenerate set given once. Stability away from Γ wasn't calculated.", "The static permittivity is for a cell that keeps its shape, so it leaves out any part from a piezoelectric strain.", "The remaining notes are on the crystal's structure and ground state.", "The gap in r²SCAN is typically 20 to 30% too narrow, by our tests."], "values": {"static_permittivity": 7.62, "electronic_permittivity": 3.01, "ionic_permittivity": 4.61, "refractive_index": 1.74, "principal_refractive_indices": [1.72, 1.735, 1.75], "birefringence": 0.03, "reflectance_below_the_gap": 0.072, "electronic_polarisability_Å3_per_formula_unit": 18.4, "static_permittivity_tensor": [[7.64, 0, -0.1], [0, 8.09, 0], [-0.1, 0, 7.12]], "electronic_permittivity_tensor": [[3.05, 0, -0.03], [0, 3.01, 0], [-0.03, 0, 2.97]], "born_charges_e": [{"site": "Sc", "mean": 4.38, "tensor": [[4.53, 0.01, -0.89], [0.19, 4.34, -0.09], [0.86, -0.21, 4.29]]}, {"site": "As1", "mean": 3.84, "tensor": [[3.69, 0.85, -0.07], [-0.68, 3.76, -0.21], [-0.3, 0.25, 4.08]]}, {"site": "As2", "mean": 3.83, "tensor": [[3.89, -0.45, 0.26], [0.58, 4.26, 0.27], [-0.13, -0.2, 3.35]]}, {"site": "As3", "mean": 3.81, "tensor": [[3.95, 0.07, 0.55], [-0.08, 3.71, -0.42], [-0.66, 0.53, 3.78]]}, {"site": "O1", "mean": -1.74, "tensor": [[-2.56, 0.39, 0.74], [0.51, -1.24, -0.28], [0.55, -0.29, -1.42]]}, {"site": "O2", "mean": -1.75, "tensor": [[-1.18, 0.14, 0.04], [-0.03, -1.9, 1.03], [0, 1.01, -2.16]]}, {"site": "O3", "mean": -1.8, "tensor": [[-2.01, -1.08, 0.36], [-1.06, -2.3, 0.45], [0.49, 0.51, -1.11]]}, {"site": "O4", "mean": -1.74, "tensor": [[-1.67, -0.63, -0.46], [-0.67, -1.98, -0.71], [-0.62, -0.67, -1.57]]}, {"site": "O5", "mean": -1.79, "tensor": [[-1.97, 1.22, 0.15], [1.08, -2.34, -0.24], [0.38, -0.41, -1.07]]}, {"site": "O6", "mean": -1.81, "tensor": [[-1.23, 0.23, -0.64], [0.37, -1.37, 0.87], [-0.58, 0.8, -2.82]]}, {"site": "O7", "mean": -1.74, "tensor": [[-1.68, 0.61, -0.73], [0.73, -1.79, 0.79], [-0.67, 0.63, -1.76]]}, {"site": "O8", "mean": -1.73, "tensor": [[-1.14, -0.09, -0.06], [0.03, -1.87, -0.94], [0.06, -1.08, -2.17]]}, {"site": "O9", "mean": -1.77, "tensor": [[-2.63, -0.69, 0.74], [-0.58, -1.28, 0.33], [0.62, 0.2, -1.4]]}], "infrared_active_frequencies_cm-1": [64, 79, 85, 88, 97, 102, 104, 121, 129, 130, 138, 156, 168, 179, 179, 183, 190, 198, 199, 206, 208, 221, 231, 243, 248, 250, 258, 260, 262, 274, 276, 282, 296, 297, 299, 315, 319, 323, 334, 343, 345, 363, 366, 384, 388, 394, 403, 405, 420, 431, 446, 490, 509, 518, 521, 544, 548, 784, 808, 815, 832, 854, 860, 920, 922, 924, 929, 931, 938, 941, 945, 950, 953, 977, 1025], "permittivity_that_each_adds": [0.01, 0.02, 0.0, 0.02, 0.03, 0.02, 0.0, 0.03, 0.0, 0.01, 0.0, 0.0, 0.0, 0.01, 0.06, 0.02, 0.01, 0.01, 0.01, 0.03, 0.0, 0.1, 0.15, 0.08, 0.01, 0.58, 0.55, 0.04, 0.01, 0.12, 0.34, 0.31, 0.09, 0.24, 0.11, 0.09, 0.0, 0.06, 0.0, 0.14, 0.01, 0.04, 0.05, 0.0, 0.03, 0.04, 0.12, 0.01, 0.01, 0.1, 0.03, 0.01, 0.04, 0.03, 0.01, 0.03, 0.0, 0.1, 0.0, 0.15, 0.01, 0.14, 0.04, 0.04, 0.0, 0.12, 0.01, 0.04, 0.0, 0.01, 0.0, 0.03, 0.0, 0.0, 0.0], "other_optical_frequencies_cm-1": [], "highest_polar_longitudinal_frequency_cm-1": 1026}, "structure": {"cell": {"a": 14.098, "b": 6.803, "c": 10.083, "beta": 127.53}, "sites": [["Sc", "4a", 0, 0.2323, 0], ["As", "4a", 0.1373, 0.107, 0.8233], ["As", "4a", 0.2382, 0.4435, 0.7203], ["As", "4a", 0.3606, 0.0791, 0.6731], ["O", "4a", 0.0259, 0.1107, 0.8338], ["O", "4a", 0.1296, 0.0526, 0.1952], ["O", "4a", 0.1483, 0.3425, 0.7673], ["O", "4a", 0.1521, 0.3935, 0.0761], ["O", "4a", 0.2519, 0.2579, 0.6124], ["O", "4a", 0.2784, 0.0954, 0.0162], ["O", "4a", 0.3664, 0.488, 0.3941], ["O", "4a", 0.4019, 0.0255, 0.3474], ["O", "4a", 0.4621, 0.1721, 0.6605]], "relaxed_in": "r²SCAN", "starting_structure": "a calculated one from the Alexandria database"}, "ground_state": {"method": "r²SCAN", "program": "dft", "energy_above_hull_meV_per_atom": 20, "magnetic_order": "none"}, "notes_on_the_results": {"notes": ["Of the 4.61 that the ions add to the mean permittivity, 0.58 comes from the vibration at 250 cm⁻¹ (kinetic energy 53% O, 24% Sc and 23% As) and 0.55 from that at 258 cm⁻¹ (61% O, 26% Sc and 12% As). The lowest vibration that adds 0.1 or more is at 231 cm⁻¹ (53% O, 24% Sc and 23% As), and adds 0.15. The polar vibrations' mean frequency, weighted by what each adds and taken over inverse squares, is 285 cm⁻¹. That leaves out those under 102 cm⁻¹, which together add only 0.08.", "The lowest optical vibration's kinetic energy is 63% O and 32% As, and the highest one's 81% O and 19% As."]}, "run_times": {"this_property": ["r²SCAN DFPT Γ-point phonons, permittivity and Born charges with their ground state (26 atoms, 30 k-points, further k-points of its own for the field's response): 1.7 min on 16 vCPUs (AMD EPYC)."]}}